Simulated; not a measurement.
{"formula": "Y6PtAs2Te3", "space_group": "C2/m", "property": "plasma frequency and Fermi velocity", "method": {"name": "r²SCAN+rVV10", "program": "The DFT code and BoltzTraP2 26.3.1", "known_error": "In our tests on 28 metals, its plasma frequencies missed the measured ones by 13% in the median and were mostly too high, most of all in the magnets Fe and FeSn, at 1.7 and 2.6 times the measured."}, "notes": ["BoltzTraP2 interpolated the bands from 1411 irreducible k-points. The sums over the Fermi surface are at 300 K, without spin–orbit coupling. The plasma frequency is Drude's, unscreened. All electrons are taken to have one mean free path λ, which isn't calculated. Correlations that make electrons heavier are left out."], "values": {"plasma_frequency_eV": 2.41, "rms_fermi_velocity_1e5_m_per_s": 3.72, "resistivity_times_mean_free_path_1e-16_ohm_m2": 33.8, "lowest_plasma_frequency_eV": 1.87, "highest_plasma_frequency_eV": 2.65, "resistivity_times_mean_free_path_along_best_axis_1e-16_ohm_m2": 29.3, "resistivity_times_mean_free_path_along_worst_axis_1e-16_ohm_m2": 48.0}, "structure": {"cell": {"a": 18.627, "b": 4.159, "c": 8.574, "beta": 104.25}, "sites": [["Y", "4i", 0.1593, 0, 0.0985], ["Y", "4i", 0.1726, 0, 0.5652], ["Y", "4i", 0.4941, 0, 0.7778], ["Pt", "2a", 0, 0, 0], ["As", "4i", 0.332, 0, 0.6642], ["Te", "2c", 0, 0, 0.5], ["Te", "4i", 0.331, 0, 0.1689]], "relaxed_in": "r²SCAN+rVV10", "starting_structure": "a calculated one from the Alexandria database"}, "ground_state": {"method": "r²SCAN+rVV10", "program": "dft", "energy_above_hull_meV_per_atom": 39, "magnetic_order": "none"}, "notes_on_the_results": {"notes": ["The plasma frequency is 2.65 eV along b, 2.62 along c and 1.87 normal to the bc plane, with a root mean square of 2.41. On their own k-mesh, these sums have 0.43 states per eV and atom at the Fermi level.", "The resistivity times λ is 29.3 × 10⁻¹⁶ Ω m² at 4° from c, 29.7 along b and 48.0 at 4° from the normal to the bc plane, with a harmonic mean of 33.8."]}, "run_times": {"this_property": ["r²SCAN+rVV10 single point with band energies, 7 runs (12 atoms, 160 k-points): from 20 s (bands at 80 k-points) to 88 s (bands at 1,411 k-points) on 16 vCPUs (AMD EPYC), summing to 4.3 min.", "BoltzTraP2, band interpolation and Boltzmann transport, 4 runs (12 atoms, 4 bands): from 2 s (205 irreducible k-points) to 11 s (1,411 irreducible k-points) on 4 vCPUs (AMD EPYC), summing to 19 s.", "Together these used 70 vCPU-minutes."]}}